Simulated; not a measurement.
{"formula": "RhSb", "space_group": "P6_3/mmc", "property": "Bader charges", "method": {"name": "r²SCAN, with Bader's analysis of the density", "program": "our DFT code", "known_error": "In our tests on over 100 crystals, our DFT code's and VASP's mean charges of an element differed by 0.01 e in the median, and by about 0.3 e at most, in perchlorates, where our DFT code's match a calculation with all the electrons."}, "notes": ["A Bader charge is not an oxidation state: in a salt it's usually smaller, and in an alloy it also counts how the atoms share the space.", "Our own script averages the atoms' charges, and gives any maximum of the density on a bond between two like atoms of a non-metal or metalloid to those atoms.", "Electrons between the atoms, as in an electride, count as an atom's unless the density has a maximum there.", "The values leave out spin–orbit coupling."], "structure": {"cell": {"a": 3.982, "c": 5.583}, "sites": [["Rh", "2a", 0, 0, 0], ["Sb", "2c", "1/3", "2/3", 0.25]], "relaxed_in": "r²SCAN", "starting_structure": "a calculated one from the Open Quantum Materials Database"}, "values": {"mean_charges_e": {"Rh": -0.5, "Sb": 0.5}, "mean_basin_volumes_Å3": {"Rh": 17.9, "Sb": 20.4}}, "ground_state": {"method": "r²SCAN", "program": "our DFT code", "energy_above_hull_meV_per_atom": 8, "magnetic_order": "none"}, "notes_on_the_results": {"notes": ["The remaining notes are on the crystal's structure and ground state.", "The crystal lies 8 meV per atom above another structure of this formula, a measured one (COD 9009911) in space group Pnma."]}, "run_times": {"this_property": ["Our DFT code, r²SCAN single point with Bader charges (4 atoms, 3,468 k-points): 19 s on 4 vCPUs (AMD EPYC)."]}}